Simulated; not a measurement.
{"formula": "TiMn", "space_group": "Pm-3m", "property": "Bader charges", "method": {"name": "r²SCAN, with Bader's analysis of the density", "program": "our DFT code", "known_error": "In our tests on over 100 crystals, our DFT code's and VASP's mean charges of an element differed by 0.01 e in the median, and by about 0.3 e at most, in perchlorates, where our DFT code's match a calculation with all the electrons."}, "notes": ["Sites are numbered by element in the order of the structure's list, and are given only where an element's atoms differ by 0.05 e or more.", "A range is over the atoms of one site, which the magnetic order or its distortion makes unlike.", "A Bader charge is not an oxidation state: in a salt it's usually smaller, and in an alloy it also counts how the atoms share the space.", "Our own script averages the atoms' charges, and gives any maximum of the density on a bond between two like atoms of a non-metal or metalloid to those atoms.", "Electrons between the atoms, as in an electride, count as an atom's unless the density has a maximum there.", "The remaining notes are on the crystal's structure and ground state.", "r²SCAN can give a metal moments that are too large, or that the real one lacks, and can choose the wrong order."], "caution": "The crystal's structure or ground state is in some doubt; see the notes after the results.", "values": {"mean_charges_e": {"Ti": 1.09, "Mn": -1.09}, "charges_of_unlike_sites_e": {"Mn": {"from": -1.18, "to": -1.01}}, "mean_basin_volumes_Å3": {"Ti": 10.6, "Mn": 17.2}}, "structure": {"cell": {"a": 3.029}, "sites": [["Ti", "1a", 0, 0, 0], ["Mn", "1b", 0.5, 0.5, 0.5]], "relaxed_in": "r²SCAN", "starting_structure": "a calculated one, made by putting other elements into a structure from the Materials Project or the Crystallography Open Database and relaxing it with the learned potential PET-OMat"}, "ground_state": {"method": "r²SCAN", "program": "our DFT code", "energy_above_hull_meV_per_atom": 0, "magnetic_order": "ferrimagnetic", "kind_of_order_is_decided_in_this_method": false}, "notes_on_the_results": {"notes": ["The remaining notes are on the crystal's structure and ground state.", "The magnetic order is undecided, since the lowest states are too close to rank with confidence.", "In its magnetic order, a distortion strains the crystal by up to 0.3% and shifts atoms by up to 0.05 Å, which is averaged out in the structure that is given."]}, "run_times": {"this_property": ["Our DFT code, r²SCAN single point with Bader charges (4 atoms, 3,872 k-points, spin-polarised): 2.0 min on 4 vCPUs (AMD EPYC)."]}}